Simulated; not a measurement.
{"series": "Scattering at the faces of Al (fcc), with one adsorbed C in the cell", "what_changes": "the face", "about": "These values are gathered from the members' own records, and the series may have further members that aren't given here. A pair of members is compared in the methods that have both. The methods disagree on it if two put it in opposite orders, each by more than any stated margin, and it's otherwise too close to tell if one is within that margin. Signs are counted likewise. A percentage is null where the mean size is within the margin. Agreement between methods doesn't show that they're right.", "quantities": [{"quantity": "the defect's cross-section, in Å²", "methods_and_checks": ["Plane-wave PAW DFT in the DFT code gave the probabilities with which the face reflects each Bloch state at the Fermi level of a half-infinite crystal into each other one. Boltzmann's equation then gave what that costs a current along the face, with the crystal's own band velocities and one mean free path for all states. Nothing is fitted. Structures were relaxed in r²SCAN (with rVV10 under a sheet), in cells about 1 nm wide, but for steps and ordered layers. A learned potential first relaxed any defects and roughness, and annealed or melted any cover that was laid at random, which may have ordered. All methods share those structures. Faces and their endings were chosen by their geometry, and not by their energies. drift_lost is 0 for a face that keeps every electron's velocity along it, and 1 for a diffuse one, and it passes 1 where electrons are turned back. One minus it is the specularity that gives a thick film the same resistivity under Fuchs' boundary condition on this crystal's own Fermi surface. That isn't the one that the free-electron formula would fit, nor the share that keeps its wavevector. The added resistivity times the thickness is for one such face on a film that is much thicker than the mean free path, and doesn't depend on that path. Both are means over the current's directions in the face, unless one is named. A point defect's cross-section is the rise in drift_lost over the flat bare face's, times the area for each defect. The atoms are frozen. Left out are roughness on scales beyond the cell, any conduction by surface states or by a covering layer itself, collisions while an electron lingers at the face, and a thin film's own quantised bands. This method missed its lab check. The main method differed from 14 measured rises in resistivity of thin single-crystal films, of 6 elemental metals, by a factor of 1.8 on average (all too low), with a guessed roughness or cover and the other face diffuse. In the one magnet it was over fourfold too low. It differed from 12 measured effects of covering or roughening a face by a factor of 2.0 on average, and on differences between one metal's covers did hardly better than predicting none. Nearly all of those measurements are from one laboratory. No compound has a firm check. Earlier calculations of scattering at faces missed too. For adsorbates in eight small cells, a cutoff of 570 eV, a thicker slab and a denser self-consistent mesh each moved drift_lost by at most 1.5%, four times the summed k-points by at most 3% (but one bare face's by 7%), and a deeper and finer relaxation by at most 6%. Cells 1.5 times as wide moved it by at most 3% for four rough faces and by +13% for an oxidised one, and raised four lone adsorbates' cross-sections by 0 to 23%. A smearing of 0.2 eV can itself change a face's reflections. Quantum wave packets, in tight-binding models fitted to DFT, were run on wide unrelaxed films 4 to 10 nm thick, with a lifetime of 15 fs. Their rise over the bulk's resistivity was the following multiple of this model's for the same finite film: 1.07 to 1.4 for rough Cu(111) and Cu(100), 1.4 to 1.6 for rough Rh(111), 1.6 to 2.4 for rough Mo(100), 0.8 to 0.9 for flat Cu(111), 1.2 to 1.3 for flat Rh(111), and 1.6 to 1.9 for flat Mo(100). On flat Cu(100) they gave a rise of 2 to 4%, where this model gives under 0.5%."], "members": [{"member": "Al(111)", "note": "It has one in each 111 Å².", "r²SCAN": 21.7, "PBEsol": 18.8, "LAK": 22.6}, {"member": "Al(100)", "note": "It has one in each 128 Å².", "r²SCAN": 38.8, "PBEsol": 37.9, "LAK": 40.0}], "agreement": {"margin": 1.5, "all methods": {"on_each_member's_sign": {"agree": 2, "disagree": 0}, "on_each_pair's_order": {"agree": 1, "disagree": 0}}, "PBEsol against r²SCAN": {"on_each_member's_sign": {"agree": 2, "disagree": 0}, "on_each_pair's_order": {"agree": 1, "disagree": 0}, "mean_difference": -1.9, "mean_absolute_difference_as_percent_of_the_mean_size": 6.3, "mean_absolute_difference_in_changes_between_members_as_percent_of_their_mean_size": 11.7}, "LAK against r²SCAN": {"on_each_member's_sign": {"agree": 2, "disagree": 0}, "on_each_pair's_order": {"agree": 1, "disagree": 0}, "mean_difference": 1.05, "mean_absolute_difference_as_percent_of_the_mean_size": 3.5, "mean_absolute_difference_in_changes_between_members_as_percent_of_their_mean_size": 1.8}}}, {"quantity": "the rise in resistivity times thickness for one defect on each nm², in µΩ cm nm", "methods_and_checks": ["Plane-wave PAW DFT in the DFT code gave the probabilities with which the face reflects each Bloch state at the Fermi level of a half-infinite crystal into each other one. Boltzmann's equation then gave what that costs a current along the face, with the crystal's own band velocities and one mean free path for all states. Nothing is fitted. Structures were relaxed in r²SCAN (with rVV10 under a sheet), in cells about 1 nm wide, but for steps and ordered layers. A learned potential first relaxed any defects and roughness, and annealed or melted any cover that was laid at random, which may have ordered. All methods share those structures. Faces and their endings were chosen by their geometry, and not by their energies. drift_lost is 0 for a face that keeps every electron's velocity along it, and 1 for a diffuse one, and it passes 1 where electrons are turned back. One minus it is the specularity that gives a thick film the same resistivity under Fuchs' boundary condition on this crystal's own Fermi surface. That isn't the one that the free-electron formula would fit, nor the share that keeps its wavevector. The added resistivity times the thickness is for one such face on a film that is much thicker than the mean free path, and doesn't depend on that path. Both are means over the current's directions in the face, unless one is named. A point defect's cross-section is the rise in drift_lost over the flat bare face's, times the area for each defect. The atoms are frozen. Left out are roughness on scales beyond the cell, any conduction by surface states or by a covering layer itself, collisions while an electron lingers at the face, and a thin film's own quantised bands. This method missed its lab check. The main method differed from 14 measured rises in resistivity of thin single-crystal films, of 6 elemental metals, by a factor of 1.8 on average (all too low), with a guessed roughness or cover and the other face diffuse. In the one magnet it was over fourfold too low. It differed from 12 measured effects of covering or roughening a face by a factor of 2.0 on average, and on differences between one metal's covers did hardly better than predicting none. Nearly all of those measurements are from one laboratory. No compound has a firm check. Earlier calculations of scattering at faces missed too. For adsorbates in eight small cells, a cutoff of 570 eV, a thicker slab and a denser self-consistent mesh each moved drift_lost by at most 1.5%, four times the summed k-points by at most 3% (but one bare face's by 7%), and a deeper and finer relaxation by at most 6%. Cells 1.5 times as wide moved it by at most 3% for four rough faces and by +13% for an oxidised one, and raised four lone adsorbates' cross-sections by 0 to 23%. A smearing of 0.2 eV can itself change a face's reflections. Quantum wave packets, in tight-binding models fitted to DFT, were run on wide unrelaxed films 4 to 10 nm thick, with a lifetime of 15 fs. Their rise over the bulk's resistivity was the following multiple of this model's for the same finite film: 1.07 to 1.4 for rough Cu(111) and Cu(100), 1.4 to 1.6 for rough Rh(111), 1.6 to 2.4 for rough Mo(100), 0.8 to 0.9 for flat Cu(111), 1.2 to 1.3 for flat Rh(111), and 1.6 to 1.9 for flat Mo(100). On flat Cu(100) they gave a rise of 2 to 4%, where this model gives under 0.5%."], "members": [{"member": "Al(111)", "note": "It has one in each 111 Å².", "r²SCAN": 2.06, "PBEsol": 1.68, "LAK": 2.18}, {"member": "Al(100)", "note": "It has one in each 128 Å².", "r²SCAN": 4.39, "PBEsol": 4.01, "LAK": 4.63}], "agreement": {"margin": 0.2, "all methods": {"on_each_member's_sign": {"agree": 2, "disagree": 0}, "on_each_pair's_order": {"agree": 1, "disagree": 0}}, "PBEsol against r²SCAN": {"on_each_member's_sign": {"agree": 2, "disagree": 0}, "on_each_pair's_order": {"agree": 1, "disagree": 0}, "mean_difference": -0.38, "mean_absolute_difference_as_percent_of_the_mean_size": 11.8, "mean_absolute_difference_in_changes_between_members_as_percent_of_their_mean_size": 0.0}, "LAK against r²SCAN": {"on_each_member's_sign": {"agree": 2, "disagree": 0}, "on_each_pair's_order": {"agree": 1, "disagree": 0}, "mean_difference": 0.18, "mean_absolute_difference_as_percent_of_the_mean_size": 5.6, "mean_absolute_difference_in_changes_between_members_as_percent_of_their_mean_size": 5.2}}}]}